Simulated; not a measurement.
{"formula": "BaZr4Te8", "space_group": "R-3m", "property": "plasma frequency and Fermi velocity", "method": {"name": "r²SCAN+rVV10", "program": "The DFT code and BoltzTraP2 26.3.1", "known_error": "In our tests on 28 metals, its plasma frequencies missed the measured ones by 13% in the median and were mostly too high, most of all in the magnets Fe and FeSn, at 1.7 and 2.6 times the measured."}, "notes": ["BoltzTraP2 interpolated the bands from 1064 irreducible k-points. The sums over the Fermi surface are at 300 K, without spin–orbit coupling. The plasma frequency is Drude's, unscreened. All electrons are taken to have one mean free path λ, which isn't calculated. Correlations that make electrons heavier are left out."], "values": {"plasma_frequency_eV": 2.58, "rms_fermi_velocity_1e5_m_per_s": 4.89, "resistivity_times_mean_free_path_1e-16_ohm_m2": 37.1, "lowest_plasma_frequency_eV": 0.64, "highest_plasma_frequency_eV": 3.12, "resistivity_times_mean_free_path_along_best_axis_1e-16_ohm_m2": 25.3, "resistivity_times_mean_free_path_along_worst_axis_1e-16_ohm_m2": 540}, "structure": {"cell": {"a": 8.047, "c": 24.939}, "sites": [["Ba", "3a", 0, 0, 0], ["Zr", "3b", 0, 0, 0.5], ["Zr", "9d", 0.5, 0, 0.5], ["Te", "6c", 0, 0, 0.2375], ["Te", "18h", 0.1631, 0.8369, 0.5708]], "relaxed_in": "r²SCAN+rVV10", "starting_structure": "a calculated one from the Alexandria database"}, "ground_state": {"method": "r²SCAN+rVV10", "program": "dft", "energy_above_hull_meV_per_atom": 39, "magnetic_order": "none"}, "notes_on_the_results": {"notes": ["The plasma frequency is 3.12 eV in the ab plane and 0.64 along c, with a root mean square of 2.58. On their own k-mesh, these sums have 0.38 states per eV and atom at the Fermi level.", "The resistivity times λ is 25.3 × 10⁻¹⁶ Ω m² in the ab plane and 540 along c, with a harmonic mean of 37.1."]}, "run_times": {"this_property": ["r²SCAN+rVV10 single point with band energies, 9 runs (13 atoms, 100 k-points): from 16 s (bands at 28 k-points) to 1.7 min (bands at 1,064 k-points) on 16 vCPUs (AMD EPYC), summing to 5.7 min.", "BoltzTraP2, band interpolation and Boltzmann transport, 5 runs (13 atoms, 8 bands): from 2 s (28 irreducible k-points) to 9 s (1,064 irreducible k-points) on 4 vCPUs (AMD EPYC), summing to 20 s.", "Together these used 93 vCPU-minutes."]}}